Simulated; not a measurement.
{"formula": "BaAg2S2", "space_group": "P-3m1", "property": "shifts of the vibrations at Γ with pressure", "method": {"name": "harmonic modes at Γ, from force constants by perturbation theory in r²SCAN, in cells with 2% less and more volume, with the shape and atoms relaxed", "program": "The DFT code, with our own scripts for the modes and their slopes", "known_error": "In our tests on 14 insulators without moments, half of 62 measured slopes, all under 10 cm⁻¹ per GPa, were met within 0.4, and nine in ten within 1.1."}, "notes": ["A Grüneisen parameter is −d ln ν/d ln V, and a slope is that times the frequency over the bulk modulus, both at zero pressure and 0 K.", "In our tests, two codes' Grüneisen parameters differed by up to 0.15 for lines above 170 cm⁻¹, and mostly by up to 0.4 for those from 90 to 150, and none under 90 was compared. For a line near 90 cm⁻¹ that pressure softens fast, they were −5.9 and −4.4.", "Polar modes are taken at their transverse frequencies.", "The remaining notes are on the crystal's structure and ground state.", "A real form can lie above another if it is made at high pressure or temperature. DFT can also misrank two forms, as r²SCAN puts rutile above anatase, and hcp Co above bcc.", "r²SCAN puts Cu's and Ag's filled d levels too high, so such a compound's gap is typically 0.6 to 1.1 eV too narrow, and can close."], "caution": "The crystal's structure or ground state is in some doubt; see the notes after the results.", "values": {"highest_mode_slope_cm-1_per_GPa": 5.0, "highest_mode_gruneisen_parameter": 1.09, "least_gruneisen_parameter_of_modes_from_50_cm-1": 1.09, "modes": [{"frequency_cm-1": 52, "symmetry": "Eg", "allowed_in": "Raman", "gruneisen_parameter": 2.5, "slope_cm-1_per_GPa": 2.3, "kinetic_energy_and_motion": "Ag 94%"}, {"frequency_cm-1": 61, "symmetry": "Eu", "allowed_in": "infrared", "gruneisen_parameter": 5.2, "slope_cm-1_per_GPa": 5.7, "kinetic_energy_and_motion": "Ag 47%, Ba 47%"}, {"frequency_cm-1": 68, "symmetry": "A1g", "allowed_in": "Raman", "gruneisen_parameter": 2.7, "slope_cm-1_per_GPa": 3.3, "kinetic_energy_and_motion": "Ag 98%"}, {"frequency_cm-1": 112, "symmetry": "A2u", "allowed_in": "infrared", "gruneisen_parameter": 1.4, "slope_cm-1_per_GPa": 2.7, "kinetic_energy_and_motion": "Ba 49%, Ag 46%"}, {"frequency_cm-1": 157, "symmetry": "Eu", "allowed_in": "infrared", "gruneisen_parameter": 3.2, "slope_cm-1_per_GPa": 8.9, "kinetic_energy_and_motion": "S 78%, Ba 20%; stretches Ag–S"}, {"frequency_cm-1": 167, "symmetry": "A2u", "allowed_in": "infrared", "gruneisen_parameter": 2.2, "slope_cm-1_per_GPa": 6.6, "kinetic_energy_and_motion": "S 80%, Ba 18%; stretches Ag–S"}, {"frequency_cm-1": 182, "symmetry": "Eg", "allowed_in": "Raman", "gruneisen_parameter": 2.73, "slope_cm-1_per_GPa": 8.9, "kinetic_energy_and_motion": "S 94%; stretches Ag–S"}, {"frequency_cm-1": 256, "symmetry": "A1g", "allowed_in": "Raman", "gruneisen_parameter": 1.09, "slope_cm-1_per_GPa": 5.0, "kinetic_energy_and_motion": "S 98%; stretches Ag–S"}], "bulk_modulus_GPa": 56, "percent_change_of_axes_for_1_percent_of_volume": {"a": 0.35, "c": 0.3}}, "structure": {"cell": {"a": 4.385, "c": 7.241}, "sites": [["Ag", "2d", "1/3", "2/3", 0.3764], ["Ba", "1a", 0, 0, 0], ["S", "2d", "1/3", "2/3", 0.7441]], "relaxed_in": "r²SCAN", "starting_structure": "a measured one from the Crystallography Open Database"}, "ground_state": {"method": "r²SCAN", "program": "dft", "energy_above_hull_meV_per_atom": 26, "magnetic_order": "none"}, "notes_on_the_results": {"notes": ["A separate calculation of its harmonic spectrum, by frozen waves, found no imaginary mode at its own wavevectors.", "The remaining notes are on the crystal's structure and ground state.", "The crystal lies 26 meV per atom above another structure of this formula, one from our own calculations in space group R-3."]}, "run_times": {"this_property": ["r²SCAN relaxation in a fixed cell, 7 runs (5 atoms, 375 k-points): from 12 s (2 steps) to 16 s (4 steps) on 4 vCPUs (AMD EPYC), summing to 96 s.", "r²SCAN DFPT Γ-point phonons with their ground state, 4 runs (5 atoms): from 14 s (240 k-points) to 35 s (847 k-points) on 16 vCPUs (AMD EPYC), summing to 1.8 min.", "Together these used 35 vCPU-minutes."]}}